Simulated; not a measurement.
{"formula": "Ag2Ga2TeS3", "space_group": "C2", "property": "electronic permittivity and Born charges", "method": {"name": "HSE06 perturbation theory, with the ions held, on the structure from r²SCAN", "program": "dft", "known_error": "In our tests of HSE06 on 19 crystals without moments, the electronic permittivity was typically 2% from the measured one, and at worst 35% too low."}, "notes": ["Those differ slightly, which adds to the error of any difference between the runs, and can by itself fail a check.", "The indices and the reflectance, at normal incidence, hold well below the gap and above the vibrations, and the polarisability is by Clausius and Mossotti's relation. A single permittivity is a mean over directions, and the single index and the reflectance follow from the mean electronic permittivity. The principal indices are listed lowest first, and the birefringence is their spread.", "Tensors have x along a and y in the plane of a and b, and a Born tensor is that of the atom at its site's listed position, with a row for each direction of the field. An element's sites are numbered in the structure's order.", "The structure's stability wasn't tested in HSE06.", "The values leave out spin–orbit coupling.", "The remaining notes are on the crystal's structure and ground state.", "r²SCAN puts Cu's and Ag's filled d levels too high, so such a compound's gap is typically 0.6 to 1.1 eV too narrow, and can close."], "caution": "Some of these results are doubtful; see the notes after them.", "values": {"electronic_permittivity": 6.5, "refractive_index": 2.55, "principal_refractive_indices": [2.507, 2.541, 2.599], "birefringence": 0.093, "reflectance_below_the_gap": 0.191, "electronic_polarisability_Å3_per_formula_unit": 29.1, "electronic_permittivity_tensor": [[6.29, 0, 0.03], [0, 6.46, 0], [0.03, 0, 6.75]], "born_charges_e": [{"site": "Ag", "mean": 1.14, "tensor": [[1.01, 0.02, -0.11], [-0.03, 1.21, 0.09], [-0.1, 0.04, 1.19]]}, {"site": "Ga", "mean": 2.77, "tensor": [[2.78, 0.11, 0.12], [-0.16, 2.7, 0.22], [0.05, -0.28, 2.83]]}, {"site": "Te", "mean": -1.36, "tensor": [[-0.99, 0, -0.15], [0, -1.14, 0], [-0.22, 0, -1.94]]}, {"site": "S1", "mean": -2.16, "tensor": [[-2.8, 0, 0.37], [0, -1.87, 0], [0.53, 0, -1.8]]}, {"site": "S2", "mean": -2.15, "tensor": [[-1.9, -0.58, -0.12], [-0.71, -2.4, -0.3], [-0.11, -0.44, -2.15]]}]}, "structure": {"cell": {"a": 12.124, "b": 5.797, "c": 6.044, "beta": 117.53}, "sites": [["Ag", "4c", 0.143, 0, 0.8735], ["Ga", "4c", 0.1292, 0.4557, 0.3928], ["Te", "2a", 0, 0.703, 0], ["S", "2b", 0, 0.2462, 0.5], ["S", "4c", 0.2492, 0.7123, 0.7033]], "relaxed_in": "r²SCAN", "starting_structure": "a calculated one, made by putting other elements into a structure from the Materials Project or the Crystallography Open Database and relaxing it with the learned potential PET-OMat"}, "ground_state": {"method": "r²SCAN", "program": "dft", "energy_above_hull_meV_per_atom": 25, "magnetic_order": "none"}, "notes_on_the_results": {"notes": ["The field's k-mesh was a little too coarse. So HSE06's response is corrected by two thirds of the change that r²SCAN shows from that mesh to a converged one, since HSE06's electronic permittivity changed by about that share in our tests. Uncorrected, the mean electronic permittivity is 6.33.", "Where the gap without exact exchange is narrow or closed, as it is here, HSE06's electronic permittivity can be far off."]}, "run_times": {"this_property": ["HSE06 single point (8 atoms, 48 k-points): 24 s on 16 vCPUs (AMD EPYC).", "HSE06 DFPT permittivity and Born charges with their ground state (8 atoms, 48 k-points): 14 min on 16 vCPUs (AMD EPYC).", "r²SCAN DFPT permittivity and Born charges with their ground state (8 atoms, 48 k-points): 46 s on 16 vCPUs (AMD EPYC).", "r²SCAN DFPT permittivity and Born charges with their ground state (8 atoms, 120 k-points, 8×8×8 k-mesh for the density and further k-points of its own for the field's response): 1.8 min on 16 vCPUs (AMD EPYC).", "Together these used 4.5 vCPU-hours."]}}